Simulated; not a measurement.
{"formula": "Mg3IrSn3", "space_group": "P6_3/mmc", "property": "electric field gradients and quadrupole couplings", "method": {"name": "r²SCAN", "program": "dft", "known_error": "These runs use's own PAW data, which differ from the ground state's."}, "notes": ["The gradients are for atoms at rest. Vzz is the tensor's principal value of largest size. A coupling is the size of eQVzz/h, for the isotope's tabulated quadrupole moment Q (Stone, IAEA, INDC(NDS)-0833, 2021).", "Spin–orbit coupling is left out, which can move the gradients at and beside Ir and Sn. In our tests it moved some heavy elements' by next to nothing, and Bi's in Bi₂Se₃ by over half.", "The remaining notes are on the crystal's structure and ground state.", "r²SCAN puts grey tin, the reference for Sn, about 0.1 eV per atom too far below white tin, the metal (against the real difference in Mehl et al., arXiv:2010.07168). So a metal's formation energy can be about 0.1 eV too high for each Sn atom, as our fit to measured intermetallics also finds, with a wide scatter. That changes its energy above the hull only where elemental Sn is a competing phase."], "caution": "Some of these results are doubtful; see the notes after them.", "structure": {"cell": {"a": 8.781, "c": 4.471}, "sites": [["Mg", "6h", 0.5579, 0.1158, 0.25], ["Ir", "2c", "1/3", "2/3", 0.25], ["Sn", "6h", 0.1526, 0.3052, 0.25]], "relaxed_in": "r²SCAN", "starting_structure": "a calculated one from the Alexandria database"}, "values": {"sites": {"Mg": {"Vzz_1e21_V_per_m2": 1.96, "asymmetry": 0.64, "isotope": "25Mg", "quadrupole_coupling_size_MHz": 9.41, "highest_NQR_line_MHz": 2.64}, "Ir": {"Vzz_1e21_V_per_m2": -5.51, "asymmetry": 0.0, "Vzz_axis": "along c", "isotope": "191Ir", "quadrupole_coupling_size_MHz": 109, "highest_NQR_line_MHz": 54.3}, "Sn": {"Vzz_1e21_V_per_m2": -10.7, "asymmetry": 0.81}}}, "ground_state": {"method": "r²SCAN", "program": "dft", "energy_above_hull_meV_per_atom": 94, "magnetic_order": "none"}, "notes_on_the_results": {"notes": ["At Ir, a coarser mesh of k-points changes the gradient by 5%.", "By Löwdin's projections in the DFT code, Ir's d orbitals hold 8.51 electrons, and dxy + dx²−y² − (dxz + dyz)/2 − dz² is −0.17, with z along the axis of Vzz. These counts move charge from anions to cations, so they compare only between sites with like neighbours, and to about 0.03 electron. A positive imbalance makes Vzz more positive, but uneven p orbitals, which aren't counted, often outweigh it.", "The gradient at Ir is less sure than the known error says.", "At Mg and Sn, a coarser mesh of k-points may change the gradient by up to a quarter, or by 0.04 × 10²¹ V/m² where it is small.", "Where the asymmetry is near 1, Vzz's sign and axis say little."]}, "run_times": {"this_property": ["r²SCAN single point with electric field gradients (14 atoms, 896 k-points): 1.7 min on 4 vCPUs (Intel Xeon).", "r²SCAN single point with electric field gradients on a coarser k-mesh as a check (14 atoms, 396 k-points): 36 s on 4 vCPUs (Intel Xeon).", "r²SCAN single point (14 atoms, 396 k-points): 33 s on 4 vCPUs (AMD EPYC).", "Together these used 11 vCPU-minutes."]}}